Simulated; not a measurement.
{"formula": "Ba5SrTe6", "space_group": "C2/m", "property": "band gap", "method": {"name": "HSE06, without phonons or spin–orbit coupling, but for the values that name the coupling", "program": "dft", "known_error": "In our tests on 150 semiconductors to which it gave 1 to 4 eV, HSE06 missed the measured gap by 0.3 eV on average, and was up to about 1 eV too narrow in ionic ones."}, "notes": ["HSE06's band edges were sought on its k-mesh, at points where the ground state's bands lie at or near their edges, and where its own levels pointed to a narrower gap. So a place that symmetry doesn't fix is usually taken from those bands, and is only rough.", "The change that spin–orbit coupling makes to the gap is from HSE06 made self-consistent with it.", "In our tests on 16 gaps under 4 eV, HSE06 with the coupling was 0.2 eV narrower than measured on average, and it can be 1 eV narrower in an ionic crystal.", "Coordinates of k are in the reciprocal axes of the conventional cell."], "structure": {"cell": {"a": 8.526, "b": 14.764, "c": 8.524, "beta": 109.49}, "sites": [["Ba", "2a", 0, 0, 0], ["Ba", "4g", 0, 0.3319, 0], ["Ba", "4h", 0, 0.1662, 0.5], ["Sr", "2d", 0, 0.5, 0.5], ["Te", "4i", 0.2563, 0, 0.7464], ["Te", "8j", 0.2447, 0.337, 0.7453]], "relaxed_in": "r²SCAN+rVV10", "starting_structure": "a calculated one from the Alexandria database"}, "values": {"band_gap_eV": 2.31, "gap_type": "indirect", "valence_top_at": "Γ", "conduction_bottom_at": "zone-boundary point k = (0.5, 0.5, −0.5)", "least_direct_gap_eV": 2.73, "least_direct_gap_at": "near k = (0, 0.86, 0)", "band_gap_with_spin_orbit_eV": 2.02, "least_direct_gap_with_spin_orbit_eV": 2.47}, "ground_state": {"method": "r²SCAN+rVV10", "program": "dft", "energy_above_hull_meV_per_atom": 6, "band_gap_eV": 1.93, "band_gap_with_spin_orbit_eV": 1.66, "magnetic_order": "none"}, "run_times": {"this_property": ["HSE06 single point with band energies (12 atoms, 3×3×3 k-mesh, bands at 5 k-points): 30 s on 32 vCPUs (AMD EPYC).", "HSE06 single point with band energies (12 atoms, 8 k-points, bands at 1 k-point): 18 s on 16 vCPUs (AMD EPYC).", "HSE06+SOC single point with band energies (12 atoms, 8 k-points, bands at 1 k-point): 84 s on 32 vCPUs (AMD EPYC).", "Together these used 66 vCPU-minutes."]}}